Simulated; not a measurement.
{"formula": "LaMn2SiC", "space_group": "Cmcm", "property": "plasma frequency and Fermi velocity", "method": {"name": "r²SCAN", "program": "The DFT code and BoltzTraP2 26.3.1", "known_error": "In our tests on 28 metals, its plasma frequencies missed the measured ones by 13% in the median and were mostly too high, most of all in the magnets Fe and FeSn, at 1.7 and 2.6 times the measured."}, "notes": ["BoltzTraP2 interpolated the bands from 2052 irreducible k-points. The sums over the Fermi surface are at 300 K, without spin–orbit coupling. The plasma frequency is Drude's, unscreened. All electrons are taken to have one mean free path λ, which isn't calculated. Correlations that make electrons heavier are left out.", "These are the figures of the magnetic order that is given, and can change much with that order.", "The remaining notes are on the crystal's structure and ground state.", "r²SCAN can give a metal moments that are too large, or that the real one lacks, and can choose the wrong order."], "structure": {"cell": {"a": 3.978, "b": 11.109, "c": 7.24}, "sites": [["La", "4c", 0, 0.4528, 0.25], ["Mn", "8f", 0, 0.1665, 0.0612], ["Si", "4c", 0, 0.7329, 0.25], ["C", "4a", 0, 0, 0]], "relaxed_in": "r²SCAN", "starting_structure": "a calculated one from the Alexandria database"}, "values": {"plasma_frequency_eV": 1.64, "rms_fermi_velocity_1e5_m_per_s": 2.03, "resistivity_times_mean_free_path_1e-16_ohm_m2": 40.9, "lowest_plasma_frequency_eV": 0.98, "highest_plasma_frequency_eV": 2.25, "resistivity_times_mean_free_path_along_best_axis_1e-16_ohm_m2": 23.8, "resistivity_times_mean_free_path_along_worst_axis_1e-16_ohm_m2": 113}, "ground_state": {"method": "r²SCAN", "program": "dft", "energy_above_hull_meV_per_atom": 41, "magnetic_order": "antiferromagnetic"}, "notes_on_the_results": {"notes": ["The plasma frequency is 2.25 eV along c, 1.41 along a and 0.98 along b, with a root mean square of 1.64. On their own k-mesh, these sums have 0.40 states per eV and atom at the Fermi level.", "The resistivity times λ is 23.8 × 10⁻¹⁶ Ω m² along c, 44.6 along a and 113 along b, with a harmonic mean of 40.9."]}, "run_times": {"this_property": ["r²SCAN single point with band energies, 14 runs (20 atoms, 270 k-points, spin-polarised): from 35 s (bands at 54 k-points) to 1.7 min (bands at 320 k-points) on 16 vCPUs (AMD EPYC), summing to 16 min.", "BoltzTraP2, band interpolation and Boltzmann transport, 5 runs (20 atoms, 16 bands): from 3 s (54 irreducible k-points) to 26 s (2,052 irreducible k-points) on 4 vCPUs (AMD EPYC), summing to 45 s.", "Together these used 4.2 vCPU-hours."]}}